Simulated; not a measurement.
{"formula": "Y3Mg3Rh2Ag", "space_group": "P-62m", "property": "Bader charges", "method": {"name": "r²SCAN, with Bader's analysis of the density", "program": "our DFT code", "known_error": "In our tests on over 100 crystals, our DFT code's and VASP's mean charges of an element differed by 0.01 e in the median, and by about 0.3 e at most, in perchlorates, where our DFT code's match a calculation with all the electrons."}, "notes": ["A Bader charge is not an oxidation state: in a salt it's usually smaller, and in an alloy it also counts how the atoms share the space.", "Our own script averages the atoms' charges, and gives any maximum of the density on a bond between two like atoms of a non-metal or metalloid to those atoms.", "Electrons between the atoms, as in an electride, count as an atom's unless the density has a maximum there."], "structure": {"cell": {"a": 7.451, "c": 4.009}, "sites": [["Y", "3f", 0.4205, 0, 0], ["Mg", "3g", 0.747, 0, 0.5], ["Rh", "2d", "1/3", "2/3", 0.5], ["Ag", "1a", 0, 0, 0]], "relaxed_in": "r²SCAN", "starting_structure": "a calculated one from the Open Quantum Materials Database"}, "values": {"mean_charges_e": {"Y": 1.56, "Mg": 1.33, "Rh": -2.88, "Ag": -2.91}, "mean_basin_volumes_Å3": {"Y": 17.1, "Mg": 8.1, "Rh": 38.0, "Ag": 41.3}}, "ground_state": {"method": "r²SCAN", "program": "our DFT code", "energy_above_hull_meV_per_atom": 17, "magnetic_order": "none"}, "run_times": {"this_property": ["Our DFT code, r²SCAN single point with Bader charges (9 atoms, 588 k-points): 31 s on 4 vCPUs (AMD EPYC)."]}}